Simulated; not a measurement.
{"formula": "MoSi2", "space_group": "I4/mmm", "property": "the elastic constants, and the bulk, shear and Young's moduli", "method": {"name": "small strains, starting from the crystal as relaxed in revPBE", "program": "our DFT code", "run_in": "revPBE", "as_run": ["Our DFT code strained the relaxed crystal, in revPBE."], "in_general": "The cell is strained slightly along each independent direction, its atoms are relaxed, and the elastic constants are read from the stresses, in the ground state's own method and magnetic order. The moduli are Hill's means for a dense polycrystal at 0 K. They say how a perfect crystal gives at first, and nothing of when it yields or breaks. Our DFT code, VASP or ABINIT gives the forces and stresses, and our own scripts fit the constants to them. Outside our DFT code they also relax the atoms, and they correct VASP's stress for its cutoff."}, "notes": ["Our DFT code strained the relaxed crystal, in revPBE."], "structure": {"cell": {"a": 3.227, "c": 7.896}, "sites": [["Mo", "2a", 0, 0, 0], ["Si", "4e", 0, 0, 0.3351]], "relaxed_in": "revPBE", "starting_structure": "a measured one from the Crystallography Open Database"}, "values": {"bulk_modulus_in_GPa": 201, "shear_modulus_in_GPa": 177, "Young's_modulus_in_GPa": 411}, "notes_on_the_results": {"notes": ["Elastic constants in GPa (atoms relaxed under strains of about 2%, x along a and y in the plane of a and b): C₁₁ = 386, C₁₂ = 108, C₁₃ = 85.9, C₃₃ = 484, C₄₄ = 191, C₆₆ = 185.", "A polycrystal, by Hill's mean: bulk modulus 201 GPa, shear modulus 177 GPa, Young's modulus 411 GPa, Poisson's ratio 0.16."]}, "run_times": {"this_calculation": ["Our DFT code, revPBE relaxation in a fixed cell for the elastic constants, 4 runs (3 atoms, 23×23×23 k-mesh, 3 steps): 9 to 42 s each on 16 vCPUs (AMD EPYC), summing to 83 s."]}}